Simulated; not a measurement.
{"formula": "ScHf3Zr2", "space_group": "P-62m", "property": "optical response and colour of a metal", "method": {"name": "r²SCAN", "program": "dft", "known_error": "In our tests on 21 metals, its reflectance near 633 nm missed the measured one by 4 percentage points in the median, but by 19 to 28 in copper, TiN and AuAl₂, and in an earlier test by 38 in VN."}, "notes": ["The spectrum is that of independent particles, without local fields or spin–orbit coupling. The free electrons' damping isn't calculated, but taken as 0.1 eV. The transitions between bands are smeared by 0.1 eV, and their lifetimes, which would smooth peaks and dips, are left out.", "A reflectance is a flat surface's at normal incidence, and the colour is that of its mirror reflection in daylight. They and ε are means over polarisations. The film is free-standing and has that mean ε, and the sunlight is AM1.5G. The sphere is far smaller than the wavelength, and a value for a range is a mean over photon energy.", "The lowest plasmon is taken as the first energy at which ε₁ rises through zero with an ε₂ under 2, or under 5 if that zero is sharp. The strongest peak of energy loss can lie far higher."], "values": {"unscreened_plasma_energy_of_free_electrons_eV": 3.22, "least_unscreened_plasma_energy_over_polarisations_eV": 2.94, "polarisation_of_plasmon_and_onset": "across c", "lowest_plasmon_eV": 7.93, "interband_onset_eV": null, "reflectance_percent": {"450 nm": 56, "550 nm": 58, "633 nm": 57, "650 nm": 57}, "permittivity_at_633_nm": {"ε1": -0.09, "ε2": 25}, "interband_ε2": {"0.5 eV": 41, "0.75 eV": 48, "1 eV": 44, "1.25 eV": 32, "1.5 eV": 25, "2 eV": 24, "3 eV": 18, "5 eV": 6.9}, "plasmonic_quality_−ε1/ε2_at_633_nm": 0.0, "colour_CIELAB": {"L*": 81, "a*": -2, "b*": 1, "C*": 2}, "sunlight_absorbed_by_an_opaque_piece_percent": 41, "daylight_through_a_10_nm_film_percent": 18, "width_of_hyperbolic_range_eV": 0.0, "absorption_of_a_small_sphere_in_water_um2_per_um3": {"400 to 700 nm": 12, "700 to 1350 nm": 4.6}, "mean_interband_ε2_from_800_to_2500_nm": 39}, "structure": {"cell": {"a": 5.59, "c": 5.083}, "sites": [["Sc", "1a", 0, 0, 0], ["Hf", "3g", 0.3366, 0, 0.5], ["Zr", "2c", "1/3", "2/3", 0]], "relaxed_in": "r²SCAN", "starting_structure": "a calculated one, made by putting other elements into a structure from the Materials Project or the Crystallography Open Database and relaxing it with the learned potential PET-OMat"}, "ground_state": {"method": "r²SCAN", "program": "dft", "energy_above_hull_meV_per_atom": 13, "magnetic_order": "none"}, "notes_on_the_results": {"notes": ["The free electrons' plasma energy is 3.22 eV (3.4 across c and 2.9 along c). The plasmon is given for light polarised across c, where the crystal conducts best. That polarisation's ε₁ first rises through zero at 0.60 eV, but with an ε₂ of 35 that is too damped to count as a plasmon. The lowest zero that is sharp, or has little loss, is the plasmon at 7.93 eV. By axis, the lowest plasmons are: 7.93 eV (a zero at 0.60 eV is too damped) across c and none under 8 eV (a zero at 0.42 eV is too damped) along c.", "For light polarised across c, the ε₂ of the transitions between bands is already over 1 at 0.3 eV, the lowest energy that is looked at, so no onset is given. A clear window, in which it stays under 1 just above the plasmon, is looked for only where the plasmon lies under 5 eV.", "At 633 nm, by axis, ε is 7.4 + 21i across c and −15 + 34i along c. Depending on the polarisation, it reflects 50% across c and 70% along c, a contrast of 20 points.", "The absorption of a small sphere of it in water has no strong, clear peak between 0.5 and 5 eV, but rises to 74 μm² per μm³ by 5 eV. The sphere's plasmon needs ε₁ near −3.5 and a small ε₂.", "From 1.78 eV to 2.49 eV, ε₁ is negative for one polarisation and positive for another, and that is the widest of several such stretches. But to count as hyperbolic it has to be larger in size than ε₂ in both, and no such range is 0.05 eV wide. Within that stretch it comes nearest at 2.00 eV, where ε is 7.6 + 21i across c and −15 + 30i along c."]}, "run_times": {"this_property": ["r²SCAN single point with independent-particle optics (6 atoms, 576 k-points, 127 bands, k·p interpolation between the k-points): 85 s on 4 vCPUs (AMD EPYC)."]}}